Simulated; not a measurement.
{"formula": "AlP3", "space_group": "R-3m", "property": "Bader charges", "method": {"name": "r²SCAN, with Bader's analysis of the density", "program": "our DFT code", "known_error": "In our tests on over 100 crystals, our DFT code's and VASP's mean charges of an element differed by 0.01 e in the median, and by about 0.3 e at most, in perchlorates, where our DFT code's match a calculation with all the electrons."}, "notes": ["A Bader charge is not an oxidation state: in a salt it's usually smaller, and in an alloy it also counts how the atoms share the space.", "Our own script averages the atoms' charges, and gives any maximum of the density on a bond between two like atoms of a non-metal or metalloid to those atoms.", "Electrons between the atoms, as in an electride, count as an atom's unless the density has a maximum there."], "values": {"mean_charges_e": {"Al": 2.05, "P": -0.68}, "mean_basin_volumes_Å3": {"Al": 6.8, "P": 20.6}}, "structure": {"cell": {"a": 7.141, "c": 9.307}, "sites": [["Al", "6c", 0, 0, 0.2353], ["P", "18h", 0.1557, 0.8443, 0.5574]], "relaxed_in": "r²SCAN", "starting_structure": "a calculated one from the Alexandria database"}, "ground_state": {"method": "r²SCAN", "program": "our DFT code", "energy_above_hull_meV_per_atom": 135, "magnetic_order": "none"}, "run_times": {"this_property": ["Our DFT code, r²SCAN single point with Bader charges (8 atoms, 686 k-points): 15 s on 4 vCPUs (Intel Xeon)."]}}